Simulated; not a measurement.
{"formula": "K3Na2HgF9", "space_group": "P-3m1", "property": "refractive index and optical absorption", "method": {"name": "r²SCAN by independent particles, moved to HSE06's gap, without excitons, local fields, phonons or spin–orbit coupling", "program": "dft", "known_error": "Our tests don't cover a spectrum that fails its checks."}, "notes": ["The remaining notes are on the crystal's structure and ground state.", "r²SCAN can choose the wrong magnetic order, or give one to a crystal that really has none."], "caution": "Some of these results are doubtful; see the notes after them.", "values": {"refractive_index_at_589_nm": null, "onset_of_direct_absorption_at_1_per_μm_eV": null}, "structure": {"cell": {"a": 6.09, "c": 7.603}, "sites": [["K", "1a", 0, 0, 0], ["K", "2d", "1/3", "2/3", 0.2561], ["Na", "2d", "1/3", "2/3", 0.8348], ["Hg", "1b", 0, 0, 0.5], ["F", "3e", 0.5, 0, 0], ["F", "6i", 0.1573, 0.8427, 0.6655]], "relaxed_in": "r²SCAN", "starting_structure": "a calculated one from the Alexandria database"}, "ground_state": {"method": "r²SCAN", "program": "dft", "energy_above_hull_meV_per_atom": 40, "magnetic_order": "ferromagnetic", "kind_of_order_is_decided_in_this_method": false}, "notes_on_the_results": {"notes": ["The unshifted direct gap is under 0.15 eV. The dipoles grow as one over that gap, and a shift doesn't shrink them, so the absorption near the edge can be far too high. So none of the figures in these notes is given as a value.", "Optical spectrum by independent particles, in the DFT code with r²SCAN, without excitons, local fields, phonons or spin–orbit coupling. Every transition is moved up by 0.74 eV, which makes the least direct gap 0.81 eV, as in HSE06. The band gap in HSE06 is 0.78 eV, and without phonons nothing is absorbed between the two.", "The transition across r²SCAN's least direct gap, at L, is forbidden or nearly so: its Kane energy 2|p|²/m is under 0.01 eV. No transition at that point up to 3.0 eV higher has a mean Kane energy of 1 eV.", "Averaged over polarisations, absorption reaches 1 per μm (10⁴ cm⁻¹) at 0.81 eV, which is 0.03 eV above the band gap of 0.78 eV, and 10 per μm at 0.95 eV. At 589 nm (2.10 eV) it is 6.0 per μm.", "The polarisations' onsets lie close together: their spread, from where one reaches 1 per μm to where all do, is 0.03 eV.", "Up to 8 eV, the mean ε₂, smoothed by 0.1 eV, has 5 peaks, of which the lowest in energy and the most prominent are 4.5 at 1.0 eV, 7.4 at 1.4 eV, 2.4 at 3.5 eV and 5.9 at 4.3 eV.", "With the ions held, the mean permittivity is 4.87 in the static limit, for a long-wave index of 2.21 and a birefringence of 0.351. At 589 nm the mean refractive index is 0.93 (1.20 across c and 0.19 along c), with a birefringence of 1.005. That photon's energy lies above the direct gap, so the index there is the real part of a complex one, and can change fast with the wavelength. The mean index rises by 0.6608 from 656 to 486 nm, for an Abbe number of -0.1, which doesn't count, since the crystal absorbs at or near those wavelengths.", "Sunlight (AM1.5G) offers 55.4 mA/cm² above the band gap of 0.78 eV, of which a film 500 nm thick on a mirror, with no reflection at its front, absorbs 45.3. With only the radiative loss of a perfect absorber with that gap, the film's efficiency would be 20.8%.", "The shift exceeds the gap that it corrects, so the strength of the absorption near the edge is uncertain. In a magnet one shift for all transitions is crude, and those within an ion's own shell, which colour many such crystals, are missing. If p, d or f levels of Hg form a band edge, spin–orbit coupling mixes them, which can brighten a weak or forbidden transition, though not one that parity forbids.", "The remaining notes are on the crystal's structure and ground state.", "The magnetic order is undecided, since the lowest states are too close to rank with confidence.", "The Hg ions lie on a symmetry axis and, by a rough count from the net moment, may have their d level partly filled. Uniform strains that split it led to no clearly lower state, but no run started from a Jahn–Teller distortion that alternates from ion to ion. So r²SCAN could have missed a gap that needs such a distortion, or an order of the orbitals or charges.", "In r²SCAN, a gap as narrow as this crystal's is often half the real one, or less."]}, "run_times": {"this_property": ["HSE06 single point with band energies, 2 runs (15 atoms, 36 k-points, spin-polarised): 76 s (bands at 6 k-points) and 87 s (bands at 4 k-points) on 16 vCPUs (Intel Xeon).", "r²SCAN single point with independent-particle optics (15 atoms, 8×8×8 k-mesh, 116 bands, k·p interpolation between the k-points, spin-polarised): 82 s on 16 vCPUs (AMD EPYC).", "r²SCAN single point with independent-particle optics (15 atoms, 8×8×8 k-mesh, 1 k-point for the optics, 19 empty bands, spin-polarised): 46 s on 16 vCPUs (Intel Xeon).", "Together these used 78 vCPU-minutes."]}}